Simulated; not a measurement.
{"formula": "RbOsF6", "space_group": "R-3m", "property": "lattice thermal conductivity", "of": {"temperature_K": 300}, "method": {"name": "harmonic phonons by finite displacements in r²SCAN", "program": "Our DFT code for the forces and phonopy 4.13 for the interpolation, with our own scripts for the force constants and sums", "known_error": "In our tests of r²SCAN, 11 of 136 crystals with a measured structure had an imaginary mode, and in 7 crystals whose lowest mode was at 20i to 73i cm⁻¹, VASP's lay within 9 cm⁻¹ of it."}, "notes": ["The values leave out spin–orbit coupling.", "The remaining notes are on the crystal's structure and ground state.", "With spin–orbit coupling a gap in r²SCAN is usually too narrow, so it needn't be nearer the real one than the gap without.", "The magnetic orders were compared without spin–orbit coupling, which is strong on Os, and can change which is lowest.", "r²SCAN can choose the wrong magnetic order, or give one to a crystal that really has none."], "caution": "Some of these results are doubtful; see the notes after them.", "values": {"conductivity_W_per_m_K": null}, "structure": {"cell": {"a": 7.733, "c": 7.623}, "sites": [["Rb", "3a", 0, 0, 0], ["Os", "3b", 0, 0, 0.5], ["F", "18h", 0.1136, 0.8864, 0.6468]], "relaxed_in": "r²SCAN", "starting_structure": "a calculated one from the Alexandria database"}, "ground_state": {"method": "r²SCAN", "program": "our DFT code", "energy_above_hull_meV_per_atom": 0, "magnetic_order": "antiferromagnetic"}, "notes_on_the_results": {"notes": ["No conductivity was calculated, since the Boltzmann equation needs every phonon to be real.", "There are imaginary modes at 1 of the 4 wavevectors that were calculated. The lowest calculated mode is 41i cm⁻¹ at Γ. It has 100% of its kinetic energy on F, and moves the atoms mostly perpendicular to c. F moves furthest. So the crystal would distort at 0 K, unless zero-point motion prevents it. Heat can make such a structure stable, which harmonic phonons can't show.", "The remaining notes are on the crystal's structure and ground state.", "Without a U, the gap in r²SCAN of a compound with moments on an open d shell can be several times too narrow."]}, "run_times": {"this_property": ["Our DFT code, r²SCAN single point (16 atoms, 80 k-points, spin-polarised): 17 s on 4 vCPUs (AMD EPYC).", "Our DFT code, r²SCAN single point, 27 runs (spin-polarised): from 7 s (16 atoms, 80 k-points) to 43 s (32 atoms, 40 k-points) on 16 vCPUs, summing to 10 min.", "Our DFT code, PBEsol+U single point, 2 runs (16 atoms, spin-polarised): 10 s (50 k-points) and 20 s (175 k-points) on 4 vCPUs (Intel Xeon).", "Our DFT code, PBEsol+U relaxation (16 atoms, 50 k-points, spin-polarised, 6 steps): 20 s on 4 vCPUs (Intel Xeon).", "Our DFT code, PBEsol+U single point with band energies, 2 runs (16 atoms, 175 k-points, spin-polarised): 7 s (bands at 26 k-points) and 9 s (bands at 50 k-points) on 16 vCPUs (AMD EPYC).", "Our DFT code, PBEsol+U DFPT permittivity and Born charges with their ground state (16 atoms, 4×4×4 k-mesh, further k-points of its own for the field's response, spin-polarised): 23 s on 16 vCPUs (AMD EPYC).", "phonopy, phonon spectrum and thermal properties from given force constants (8 atoms): 2 s on 4 vCPUs (AMD EPYC).", "phonopy, phonon density of states from given force constants (8 atoms): 1 s on 4 vCPUs (AMD EPYC).", "Together these used 3.0 vCPU-hours."]}}